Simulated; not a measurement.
{"formula": "Cs2WSCl5", "space_group": "I4mm", "property": "altermagnetism and spin splitting", "method": {"name": "r²SCAN+U+rVV10 (U = 3 eV on W)", "program": "dft", "known_error": "Its classing of a given order agreed with a second analysis for all 137 antiferromagnets in our tests, so it is as sure as the calculated order and structure."}, "notes": ["In the calculated order, spins are opposed in half of the W–W pairs at 7.16 Å and in all at 7.30 Å. The real crystal's pattern can be another.", "The values leave out spin–orbit coupling.", "The remaining notes are on the crystal's structure and ground state.", "The magnetic orders were compared without spin–orbit coupling, which is strong on W, and can change which is lowest.", "r²SCAN+U+rVV10 can choose the wrong magnetic order, or give one to a crystal that really has none.", "A U can give moments to a compound with one d electron that really has none, as it does the metal SrVO₃, and VO₂, whose ions really pair."], "caution": "The crystal's structure or ground state is in some doubt; see the notes after the results.", "structure": {"cell": {"a": 7.298, "c": 9.919}, "sites": [["Cs", "4b", 0, 0.5, 0], ["W", "2a", 0, 0, 0.225], ["S", "2a", 0, 0, 0.0078], ["Cl", "2a", 0, 0, 0.4792], ["Cl", "8c", 0.2327, 0.2327, 0.2504]], "relaxed_in": "r²SCAN+U+rVV10 (U = 3 eV on W)", "starting_structure": "a calculated one from the Alexandria database"}, "values": {"is_altermagnet": false, "largest_spin_moment_within_a_sphere_μB": 0.66}, "ground_state": {"method": "r²SCAN+U+rVV10", "program": "dft", "energy_above_hull_meV_per_atom": 39, "magnetic_order": "antiferromagnetic"}, "notes_on_the_results": {"notes": ["It isn't an altermagnet, since a translation takes one spin's atoms to the other's, which makes the two spins' bands the same at every k-point. None of the orders that were searched is one.", "The remaining notes are on the crystal's structure and ground state.", "The spins lie 7.2 Å or more apart and hardly couple, so they would be paramagnetic at all but the lowest temperatures.", "The gap in r²SCAN+U+rVV10 may be too narrow, but a U on Mo or W can also open a gap in a crystal that is really a metal."]}}